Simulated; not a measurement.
{"material": "amorphous Al₀.₆Zr₀.₄O₁.₇ on monolayer MoSe₂", "family": "amorphous insulators on monolayer channels", "design": {"channel": "MoSe2", "host": "Al", "guest": "Zr", "share": 0.4, "nitrogen": 0}, "what": "one periodic stack of amorphous Al₀.₆Zr₀.₄O₁.₇ and monolayer MoSe₂, with two interfaces", "formula": "Al30Mo12Zr20H8O89Se24", "method": "A stack is periodic, with one perfect trigonal prismatic sheet of 12 formula units between the two faces of a film of the insulator. The film was melted and quenched alone by the learned potential PET-MAD, with every mass set to 25 u, and four hydrogens on each face, which extra anions balance (two H₂O in an oxide). Restraints kept it within 21 Å, the anions apart, and each hydrogen on an anion near its face. That potential, with D3's dispersion, laid the sheet on the film and set the stack's height. Then r²SCAN+rVV10 relaxed its atoms for up to about eight steps at Γ, and r²SCAN at one other k-point lined up the sheet and the film's middle by the potentials at their atoms. The insulator's edges are medians over 6 cells of the glass alone, which PET-MAD quenched and r²SCAN relaxed. They are from PBE0 with 1/ε∞ of exact exchange, in one snapshot of PET-MAD's zero-point and 300 K vibrations. The sheet is cut from the 2H crystal, as r²SCAN+rVV10 relaxes that. Its edges are the free sheet's in HSE06, each moved as spin–orbit coupling moves r²SCAN's. The code is our DFT code, but for the crystal, the spin–orbit shifts and the glass's ε∞, which are VASP's.", "check_against_measurements": {"summary": "This method failed its check, against 20 barriers for holes by photoemission on MoS₂ and WS₂ of one or more layers. A change of insulator was 1.31 eV off (root mean square), where 0.5 was allowed and predicting no change gives 1.28. The values were 1.0 eV off, and the worst, one each of TiO₂ and ZnO, 2.5 eV. Three changes of channel on silica were 0.95 eV off, against 0.57. Six conduction edges by internal photoemission were from 0.4 eV too low to 1.4 eV too high. These figures are from before hydrogen was tethered to the anions in the melt. The channel's gap, which the barrier for electrons subtracts, is unchecked, as are the density, the permittivity and the bonds.", "properties": {}}, "caveats": ["The barriers rest on the dipoles of the film's faces, which the potential and the assumed amount of hydrogen set, and the standard errors leave that out. The potential feels no long-range field, and nothing keeps a film unpolarised. So a stack's barriers are for the film's middle, between faces whose own can differ by 2 eV. An insulator that is grown on a sheet may meet it quite differently, and its screening of the sheet's gap isn't included.", "A stack has a gap if r²SCAN gives it over 0.3 eV at its one k-point. The others are averaged in, and the mean is unsound if they are the majority.", "By our own rule, a cell is partly crystallised if its cations' strongest Bragg peak is over half a perfect crystal's. Glassy ones have 0.15 to 0.4 of it, and some lie between.", "The hybrid's gaps of these glasses can miss those of real films by about 2 eV either way. Silica's is 9.9 eV against a measured 8.9 (Afanas'ev and Stesmans, 2000).", "The quick quench leaves defects in some films, such as molecules of water, or silicon with under four anions."], "this_stack": {"electron_barrier_ev": 1.713, "hole_barrier_ev": 3.125, "r2scan_gap_at_one_k_point_ev": 1.993}, "mean_of_all_stacks": {"electron_barrier_ev": 1.943, "hole_barrier_ev": 2.895, "percent_with_a_gap": 100.0}, "partly_crystallised": false, "strongest_bragg_peak_of_the_cations": 0.176, "closest_pair_across_without_hydrogen": {"atoms": "Se–O", "angstrom": 2.83}, "hydrogens_on_no_anion": 0, "oxygens_with_two_or_more_hydrogens": 0, "quench_ps": 14.7, "structure_from_learned_potential": {"lattice_angstrom": [[11.46, 0.0, 0.0], [-5.73, 9.924, 0.0], [0.0, 0.0, 25.869]], "sites_fractional": [["Mo", 0.1578, 0.6504, 0.0649], ["Se", 0.8244, 0.3168, 0.9996], ["Se", 0.8242, 0.3158, 0.1275], ["Mo", 0.3245, 0.983, 0.0639], ["Se", 0.9909, 0.6502, 0.0014], ["Se", 0.9886, 0.6477, 0.1287], ["Mo", 0.1571, 0.1488, 0.0629], ["Se", 0.8243, 0.8139, 0.0016], ["Se", 0.8231, 0.8163, 0.1291], ["Mo", 0.3238, 0.4845, 0.063], ["Se", 0.9903, 0.1496, 0.9995], ["Se", 0.9915, 0.1501, 0.1273], ["Mo", 0.4908, 0.818, 0.0638], ["Se", 0.1568, 0.4849, 0.9997], ["Se", 0.1578, 0.4828, 0.128], ["Mo", 0.4916, 0.3162, 0.0629], ["Se", 0.1564, 0.9806, 0.9998], ["Se", 0.1586, 0.9846, 0.1281], ["Mo", 0.6573, 0.6491, 0.0647], ["Se", 0.3241, 0.3167, 0.9988], ["Se", 0.324, 0.317, 0.1253], ["Mo", 0.824, 0.9824, 0.064], ["Se", 0.4924, 0.6515, 0.9998], ["Se", 0.4895, 0.6509, 0.1272], ["Mo", 0.6577, 0.1497, 0.0635], ["Se", 0.3233, 0.8159, 0.0004], ["Se", 0.3247, 0.8178, 0.1285], ["Mo", 0.8236, 0.4822, 0.0641], ["Se", 0.4909, 0.1487, 0.9992], ["Se", 0.4914, 0.1509, 0.1275], ["Mo", 0.9908, 0.8159, 0.0653], ["Se", 0.6587, 0.4844, 0.9996], ["Se", 0.6563, 0.481, 0.1278], ["Mo", 0.9911, 0.3169, 0.0636], ["Se", 0.6585, 0.9829, 0.9997], ["Se", 0.6576, 0.9839, 0.1278], ["Al", 0.6322, 0.7259, 0.676], ["O", 0.3838, 0.8273, 0.3048], ["O", 0.136, 0.474, 0.477], ["O", 0.1033, 0.2144, 0.5017], ["O", 0.2238, 0.1933, 0.2338], ["Al", 0.3446, 0.0157, 0.7172], ["Al", 0.1584, 0.6771, 0.7258], ["O", 0.5932, 0.0663, 0.6359], ["Zr", 0.2748, 0.4448, 0.7608], ["Al", 0.4445, 0.7571, 0.7333], ["Zr", 0.4979, 0.6502, 0.5488], ["O", 0.6676, 0.6891, 0.3445], ["O", 0.0276, 0.5516, 0.6901], ["Zr", 0.2215, 0.2175, 0.6627], ["O", 0.0429, 0.9638, 0.2636], ["O", 0.7389, 0.4708, 0.3493], ["O", 0.5153, 0.1053, 0.733], ["Al", 0.2789, 0.8585, 0.8114], ["O", 0.2216, 0.2679, 0.4206], ["O", 0.1533, 0.5801, 0.3401], ["Zr", 0.5687, 0.8898, 0.419], ["O", 0.8569, 0.9858, 0.5], ["O", 0.0033, 0.8708, 0.8215], ["O", 0.2675, 0.9901, 0.7782], ["O", 0.3028, 0.2844, 0.3209], ["Zr", 0.7558, 0.4447, 0.4292], ["O", 0.6694, 0.4181, 0.6217], ["O", 0.8851, 0.3165, 0.3367], ["Zr", 0.2121, 0.0787, 0.3021], ["O", 0.1672, 0.6945, 0.5097], ["O", 0.8426, 0.7757, 0.5571], ["O", 0.5364, 0.6703, 0.7377], ["O", 0.6485, 0.241, 0.5342], ["O", 0.5891, 0.3764, 0.8041], ["O", 0.1042, 0.2793, 0.6103], ["O", 0.7907, 0.8679, 0.6737], ["Al", 0.3635, 0.2907, 0.3839], ["O", 0.9185, 0.2421, 0.7076], ["O", 0.125, 0.3937, 0.262], ["O", 0.0284, 0.4537, 0.5778], ["Al", 0.7545, 0.6213, 0.3166], ["O", 0.9052, 0.1338, 0.4058], ["O", 0.8996, 0.5876, 0.5989], ["Zr", 0.0294, 0.087, 0.4343], ["Zr", 0.4644, 0.0382, 0.3409], ["O", 0.9698, 0.644, 0.883], ["Al", 0.9597, 0.7583, 0.593], ["O", 0.0481, 0.0373, 0.6197], ["O", 0.4407, 0.7035, 0.3893], ["Zr", 0.2964, 0.3943, 0.2612], ["Al", 0.5435, 0.4547, 0.6048], ["O", 0.3091, 0.2667, 0.7441], ["O", 0.7111, 0.068, 0.7578], ["Al", 0.7498, 0.3969, 0.79], ["Zr", 0.7972, 0.7789, 0.4867], ["Al", 0.4125, 0.3091, 0.8038], ["Al", 0.5295, 0.4722, 0.4703], ["O", 0.1081, 0.3469, 0.7971], ["O", 0.8337, 0.5776, 0.7874], ["Zr", 0.7044, 0.1774, 0.6908], ["O", 0.3352, 0.8669, 0.5976], ["O", 0.2572, 0.837, 0.6951], ["O", 0.8833, 0.4637, 0.4902], ["O", 0.4371, 0.4767, 0.8062], ["Al", 0.5026, 0.5983, 0.3623], ["O", 0.2142, 0.8918, 0.3418], ["O", 0.8373, 0.9266, 0.9045], ["Al", 0.04, 0.4466, 0.3022], ["Al", 0.2524, 0.8467, 0.2784], ["Al", 0.3255, 0.6684, 0.3351], ["O", 0.0056, 0.8038, 0.6599], ["O", 0.3836, 0.329, 0.6236], ["Zr", 0.0469, 0.8163, 0.383], ["Al", 0.9782, 0.7017, 0.8211], ["Al", 0.7785, 0.3721, 0.3077], ["O", 0.6311, 0.0217, 0.4796], ["O", 0.2702, 0.8532, 0.8773], ["O", 0.1259, 0.8632, 0.573], ["O", 0.7049, 0.2462, 0.4153], ["Zr", 0.81, 0.3919, 0.5683], ["Zr", 0.6408, 0.591, 0.7799], ["O", 0.1163, 0.7444, 0.2422], ["O", 0.9699, 0.8758, 0.445], ["O", 0.5106, 0.8084, 0.6713], ["Zr", 0.5339, 0.1406, 0.4762], ["O", 0.3828, 0.558, 0.312], ["O", 0.6259, 0.2197, 0.2927], ["Zr", 0.1366, 0.0688, 0.7934], ["O", 0.58, 0.8599, 0.5674], ["O", 0.32, 0.6038, 0.571], ["Al", 0.4977, 0.8987, 0.6187], ["Zr", 0.9911, 0.1226, 0.5656], ["O", 0.5514, 0.3294, 0.457], ["O", 0.9342, 0.7265, 0.3234], ["Al", 0.2176, 0.3734, 0.4714], ["Al", 0.9487, 0.6498, 0.2582], ["O", 0.9477, 0.064, 0.8141], ["O", 0.5592, 0.6173, 0.6208], ["Al", 0.8663, 0.8976, 0.8419], ["O", 0.3835, 0.4881, 0.4883], ["O", 0.7282, 0.7498, 0.8206], ["Al", 0.7957, 0.1812, 0.3803], ["O", 0.3997, 0.1583, 0.371], ["O", 0.7054, 0.6058, 0.7025], ["Zr", 0.8194, 0.5274, 0.6757], ["Zr", 0.9098, 0.2112, 0.7854], ["O", 0.3559, 0.006, 0.5023], ["O", 0.7776, 0.6041, 0.251], ["O", 0.6516, 0.0261, 0.3593], ["Al", 0.5608, 0.0364, 0.7863], ["O", 0.2009, 0.3854, 0.6907], ["O", 0.0702, 0.056, 0.7191], ["O", 0.8233, 0.1253, 0.5716], ["Al", 0.0493, 0.5696, 0.4648], ["O", 0.8221, 0.3076, 0.8155], ["Al", 0.1707, 0.5541, 0.5416], ["O", 0.3534, 0.0291, 0.2714], ["O", 0.4684, 0.4774, 0.2231], ["O", 0.2814, 0.0585, 0.6632], ["Al", 0.2061, 0.8916, 0.6367], ["O", 0.5421, 0.0764, 0.8486], ["O", 0.7118, 0.589, 0.4523], ["O", 0.1249, 0.7187, 0.7878], ["O", 0.572, 0.5116, 0.5386], ["O", 0.4287, 0.8644, 0.7809], ["O", 0.9902, 0.6321, 0.4166], ["O", 0.7369, 0.3628, 0.7225], ["O", 0.9211, 0.4839, 0.2703], ["O", 0.4362, 0.9481, 0.4118], ["O", 0.6119, 0.7661, 0.4779], ["O", 0.2786, 0.1933, 0.8407], ["O", 0.0935, 0.025, 0.3697], ["O", 0.2766, 0.6234, 0.74], ["Al", 0.7133, 0.9939, 0.5311], ["O", 0.4773, 0.4599, 0.3993], ["O", 0.8339, 0.3316, 0.6383], ["Al", 0.9608, 0.9324, 0.6744], ["Al", 0.2563, 0.8619, 0.5375], ["Zr", 0.0369, 0.3869, 0.653], ["H", 0.1458, 0.1389, 0.2125], ["H", 0.5641, 0.542, 0.2242], ["H", 0.5725, 0.2172, 0.2634], ["H", 0.9601, 0.8978, 0.2799], ["H", 0.6061, 0.1604, 0.8631], ["H", 0.0549, 0.6927, 0.9006], ["H", 0.8958, 0.0153, 0.918], ["H", 0.3469, 0.928, 0.8934]]}, "structure_after_r2scan": {"lattice_angstrom": [[11.46, 0.0, 0.0], [-5.73, 9.924, 0.0], [0.0, 0.0, 25.869]], "sites_fractional": [["Mo", 0.1182, 0.6582, 0.0691], ["Se", 0.7844, 0.323, 0.0042], ["Se", 0.7846, 0.324, 0.1329], ["Mo", 0.2846, 0.9913, 0.0692], ["Se", 0.9517, 0.6592, 0.0048], ["Se", 0.9497, 0.6556, 0.1331], ["Mo", 0.1179, 0.1576, 0.0693], ["Se", 0.7813, 0.8209, 0.0064], ["Se", 0.7835, 0.823, 0.1347], ["Mo", 0.2835, 0.4929, 0.0684], ["Se", 0.9506, 0.1559, 0.0053], ["Se", 0.9513, 0.1579, 0.1335], ["Mo", 0.4518, 0.8247, 0.0695], ["Se", 0.1169, 0.4919, 0.0042], ["Se", 0.117, 0.4919, 0.1332], ["Mo", 0.4512, 0.3247, 0.0688], ["Se", 0.1168, 0.9903, 0.005], ["Se", 0.1176, 0.9899, 0.1332], ["Mo", 0.6168, 0.6559, 0.0701], ["Se", 0.2837, 0.3246, 0.0046], ["Se", 0.2846, 0.3286, 0.1322], ["Mo", 0.7839, 0.9893, 0.0698], ["Se", 0.4521, 0.6585, 0.0049], ["Se", 0.4499, 0.6571, 0.134], ["Mo", 0.6179, 0.1571, 0.0689], ["Se", 0.2855, 0.8248, 0.0053], ["Se", 0.2853, 0.8251, 0.1334], ["Mo", 0.7843, 0.49, 0.0682], ["Se", 0.4512, 0.1574, 0.0046], ["Se", 0.4517, 0.1586, 0.1333], ["Mo", 0.9498, 0.8239, 0.0697], ["Se", 0.6174, 0.4911, 0.0044], ["Se", 0.6192, 0.4887, 0.1324], ["Mo", 0.9515, 0.3246, 0.0688], ["Se", 0.6186, 0.9901, 0.0049], ["Se", 0.6178, 0.9912, 0.1337], ["Al", 0.645, 0.7292, 0.674], ["O", 0.3895, 0.8248, 0.3049], ["O", 0.144, 0.4728, 0.4754], ["O", 0.1075, 0.2134, 0.5005], ["O", 0.2327, 0.1883, 0.2336], ["Al", 0.3577, 0.016, 0.7157], ["Al", 0.1735, 0.6765, 0.7247], ["O", 0.6001, 0.0646, 0.6345], ["Zr", 0.2871, 0.4433, 0.7588], ["Al", 0.4591, 0.7606, 0.7329], ["Zr", 0.5048, 0.6481, 0.5474], ["O", 0.6765, 0.6858, 0.3435], ["O", 0.0419, 0.5499, 0.6895], ["Zr", 0.2349, 0.2191, 0.6602], ["O", 0.048, 0.9643, 0.2638], ["O", 0.7473, 0.4668, 0.3476], ["O", 0.5282, 0.1062, 0.7318], ["Al", 0.2895, 0.8608, 0.8111], ["O", 0.2288, 0.2624, 0.4209], ["O", 0.1593, 0.5738, 0.341], ["Zr", 0.5767, 0.8893, 0.4172], ["O", 0.8648, 0.9817, 0.4997], ["O", 0.0236, 0.8712, 0.8171], ["O", 0.2803, 0.9916, 0.7763], ["O", 0.3006, 0.28, 0.3215], ["Zr", 0.7659, 0.4445, 0.4274], ["O", 0.684, 0.4218, 0.6202], ["O", 0.8924, 0.313, 0.3351], ["Zr", 0.2194, 0.0773, 0.3019], ["O", 0.1759, 0.694, 0.5077], ["O", 0.8514, 0.7715, 0.5567], ["O", 0.5585, 0.6828, 0.7376], ["O", 0.6613, 0.2428, 0.5335], ["O", 0.6105, 0.3868, 0.8015], ["O", 0.1144, 0.279, 0.6081], ["O", 0.8037, 0.8718, 0.6706], ["Al", 0.3695, 0.2883, 0.3829], ["O", 0.9298, 0.2387, 0.7057], ["O", 0.1384, 0.3936, 0.2609], ["O", 0.0372, 0.4533, 0.5764], ["Al", 0.7592, 0.6151, 0.3143], ["O", 0.9092, 0.1279, 0.4052], ["O", 0.9155, 0.5906, 0.6008], ["Zr", 0.0345, 0.0824, 0.4337], ["Zr", 0.4722, 0.037, 0.3391], ["O", 0.9236, 0.6064, 0.8689], ["Al", 0.9703, 0.7594, 0.5932], ["O", 0.0617, 0.0379, 0.6181], ["O", 0.4496, 0.7025, 0.3879], ["Zr", 0.3091, 0.3907, 0.2594], ["Al", 0.558, 0.458, 0.6035], ["O", 0.3252, 0.2683, 0.7419], ["O", 0.7219, 0.0648, 0.7563], ["Al", 0.7687, 0.4013, 0.7865], ["Zr", 0.8035, 0.7736, 0.4864], ["Al", 0.4323, 0.3142, 0.8012], ["Al", 0.537, 0.4698, 0.4687], ["O", 0.1215, 0.3363, 0.7944], ["O", 0.8551, 0.5814, 0.7715], ["Zr", 0.7152, 0.1747, 0.6888], ["O", 0.3436, 0.865, 0.5965], ["O", 0.2688, 0.8368, 0.6938], ["O", 0.8927, 0.4656, 0.4893], ["O", 0.4528, 0.4798, 0.8022], ["Al", 0.5103, 0.5966, 0.3599], ["O", 0.2183, 0.8877, 0.341], ["O", 0.8846, 0.9229, 0.9068], ["Al", 0.0497, 0.4426, 0.3008], ["Al", 0.259, 0.8444, 0.2775], ["Al", 0.3313, 0.6648, 0.3343], ["O", 0.0195, 0.8082, 0.6598], ["O", 0.3972, 0.3311, 0.6215], ["Zr", 0.0494, 0.8123, 0.3802], ["Al", 0.9878, 0.7001, 0.8139], ["Al", 0.7873, 0.3697, 0.3049], ["O", 0.6406, 0.0199, 0.4784], ["O", 0.2746, 0.8526, 0.8763], ["O", 0.1356, 0.8629, 0.5719], ["O", 0.7144, 0.2449, 0.4149], ["Zr", 0.8211, 0.3954, 0.5682], ["Zr", 0.6572, 0.5957, 0.7769], ["O", 0.1234, 0.7418, 0.2415], ["O", 0.9743, 0.8708, 0.4438], ["O", 0.5203, 0.8075, 0.6699], ["Zr", 0.5463, 0.1416, 0.4762], ["O", 0.3893, 0.5573, 0.3104], ["O", 0.6326, 0.2178, 0.2913], ["Zr", 0.154, 0.0756, 0.7915], ["O", 0.5865, 0.8577, 0.5659], ["O", 0.3276, 0.6038, 0.5699], ["Al", 0.5057, 0.8969, 0.6174], ["Zr", 0.9988, 0.1202, 0.5648], ["O", 0.5588, 0.327, 0.4557], ["O", 0.9386, 0.7221, 0.3204], ["Al", 0.2243, 0.3704, 0.4703], ["Al", 0.955, 0.6429, 0.2545], ["O", 0.9614, 0.0598, 0.8131], ["O", 0.5685, 0.6188, 0.6192], ["Al", 0.8896, 0.8956, 0.842], ["O", 0.3903, 0.4836, 0.4878], ["O", 0.75, 0.7494, 0.8199], ["Al", 0.8032, 0.1793, 0.379], ["O", 0.405, 0.1564, 0.3682], ["O", 0.7134, 0.6083, 0.6983], ["Zr", 0.8336, 0.5309, 0.6773], ["Zr", 0.9212, 0.2055, 0.7832], ["O", 0.3673, 0.0064, 0.5019], ["O", 0.7824, 0.5927, 0.249], ["O", 0.6593, 0.0253, 0.3577], ["Al", 0.5734, 0.0381, 0.7854], ["O", 0.2126, 0.3844, 0.6887], ["O", 0.0833, 0.0623, 0.7173], ["O", 0.8299, 0.1188, 0.5717], ["Al", 0.0578, 0.5691, 0.4627], ["O", 0.8403, 0.3102, 0.8108], ["Al", 0.1786, 0.5533, 0.54], ["O", 0.36, 0.026, 0.2712], ["O", 0.4983, 0.4612, 0.2389], ["O", 0.2936, 0.0586, 0.6619], ["Al", 0.2163, 0.8914, 0.6358], ["O", 0.5548, 0.079, 0.847], ["O", 0.7189, 0.586, 0.4502], ["O", 0.1395, 0.7173, 0.7866], ["O", 0.5839, 0.5141, 0.5369], ["O", 0.4395, 0.8663, 0.7802], ["O", 0.994, 0.6279, 0.4146], ["O", 0.7455, 0.3584, 0.7194], ["O", 0.9317, 0.48, 0.2684], ["O", 0.4449, 0.9482, 0.4104], ["O", 0.6201, 0.7644, 0.4771], ["O", 0.2985, 0.1982, 0.8382], ["O", 0.0986, 0.0206, 0.3694], ["O", 0.2924, 0.6237, 0.7389], ["Al", 0.7213, 0.99, 0.53], ["O", 0.4827, 0.4581, 0.3979], ["O", 0.8448, 0.3279, 0.6365], ["Al", 0.9738, 0.9367, 0.6735], ["Al", 0.2656, 0.8613, 0.5363], ["Zr", 0.047, 0.3852, 0.6516], ["H", 0.1492, 0.1343, 0.2152], ["H", 0.5931, 0.5154, 0.2303], ["H", 0.5791, 0.2159, 0.2619], ["H", 0.9669, 0.8929, 0.2787], ["H", 0.6173, 0.1602, 0.8645], ["H", 0.9586, 0.6371, 0.9031], ["H", 0.9436, 0.0125, 0.9194], ["H", 0.347, 0.924, 0.8953]]}, "definitions": "The barrier for holes is the channel's valence edge less the insulator's, and that for electrons is the insulator's conduction edge less the channel's. By our own rule, the glass's valence edge passes over one filled level for every 20 anions, which in oxides usually puts it 0.2 to 0.7 eV under the highest, and with nitrogen can put it further. Its conduction edge passes over up to as many empty levels that are spread over fewer than ten atoms.", "run_times": ["r²SCAN and HSE06 on the channel in our DFT code, 2 runs (3 to 12 atoms): 10 to 58 s each on 16 vCPUs (AMD EPYC).", "melt, quench and vibrations of the glass with PET-MAD, 6 runs (108 atoms): 985 to 3,198 s each on 4 vCPUs (AMD EPYC, Intel Xeon).", "r²SCAN relaxation of the glass in our DFT code, 6 runs (108 atoms): 69 to 282 s each on 16 vCPUs (AMD EPYC, Intel Xeon).", "levels of the glass in our DFT code, once with HSE06 and twice with dielectric-dependent PBE0, 6 runs (108 atoms): 236 to 320 s each on 16 vCPUs (AMD EPYC).", "melt and quench of the film with PET-MAD, 16 runs (147 atoms): 2,376 to 3,524 s each on 4 vCPUs (AMD EPYC).", "relaxation of the sheet on the film with PET-MAD and D3, 16 runs (183 atoms): 466 to 1,079 s each on 4 vCPUs (AMD EPYC).", "r²SCAN+rVV10 relaxation of the stack in our DFT code, 16 runs (183 atoms): 92 to 202 s each on 16 vCPUs (AMD EPYC, Intel Xeon)."]}